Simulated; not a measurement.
{"formula": "Ge3Sb2O9", "space_group": "P6_3/m", "property": "orbital make-up of the electronic states", "method": {"name": "r²SCAN+rVV10, with Löwdin's projections of the states", "program": "our DFT code", "known_error": "In our tests on 61 crystals, our DFT code and VASP agreed within 0.05 eV on a centre and 1 point on a share nine times in ten, but another choice of orbitals often changes a share by 10 to 60% of itself, and typically moves a centre by 0.1 eV, or by 0.3 for an early metal's d and 0.7 for a metal's p."}, "notes": ["Our DFT code projects the states on free atoms' orbitals, made orthogonal by Löwdin's method, and our own script averages over energy, so counts and shares are approximate.", "A shell's centre is the mean energy of the middle 80% of its filled states, over all its element's atoms, and its marks are the means around their 10% and 90% points. Its count includes its share of the bonds, so a formally empty shell has one too.", "What a shell has below the lowest energy that is counted, as in the 2s bands of N, O and F, is left out, so its count can be short.", "Energies are from the valence-band top, and states are counted down to −12 eV, or −17 for Ge 4s and Sb 5s. A shell may have gaps between its marks, so its centre is a mean and needn't be a level. Weight in a distant band can pull a mark far out, and the centre too.", "The shares of the highest filled and the lowest empty state are means over any states that are degenerate with them. Those within 0.3 eV can differ, since a flatter band nearby can outweigh that state.", "The rest of the states lies in shells that aren't named, such as most elements' outer s, or in no orbital, as between the atoms.", "These states are calculated without spin–orbit coupling, which would split Sb 5p.", "The remaining notes are on the crystal's structure and ground state.", "The gap in r²SCAN+rVV10 is typically 20 to 30% too narrow, by our tests."], "values": {"filled_shells": {"Ge 4s": {"electrons_per_atom": 0.5, "centre_eV": -8.33, "lower_mark_eV": -10.0, "upper_mark_eV": -4.9}, "Ge 4p": {"electrons_per_atom": 1.0, "centre_eV": -4.98, "lower_mark_eV": -7.2, "upper_mark_eV": -2.8}, "Sb 5s": {"electrons_per_atom": 1.6, "centre_eV": -5.56, "lower_mark_eV": -9.7, "upper_mark_eV": -0.6}, "Sb 5p": {"electrons_per_atom": 1.4, "centre_eV": -3.61, "lower_mark_eV": -6.2, "upper_mark_eV": -0.7}, "O 2p": {"electrons_per_atom": 5.0, "centre_eV": -3.28, "lower_mark_eV": -7.1, "upper_mark_eV": -1.5}}, "shares_within_0.3_eV_of_the_valence_band_top_percent": {"O 2p": 57, "Sb 5s": 23, "Sb 5p": 18, "Ge 4p": 1, "the rest": 1}, "shares_within_0.3_eV_of_the_conduction_band_bottom_percent": {"Sb 5p": 39, "Ge 4s": 26, "O 2p": 14, "Ge 4p": 2, "the rest": 19}, "shares_of_the_highest_filled_state_percent": {"O 2p": 58, "Sb 5s": 23, "Sb 5p": 17, "the rest": 1}, "shares_of_the_lowest_empty_state_percent": {"Sb 5p": 39, "Ge 4s": 26, "O 2p": 13, "Ge 4p": 1, "the rest": 21}}, "structure": {"cell": {"a": 7.061, "c": 9.54}, "sites": [["Ge", "6h", 0.0815, 0.29, 0.25], ["Sb", "4f", "1/3", "2/3", 0.5184], ["O", "6h", 0.2649, 0.1917, 0.25], ["O", "12i", 0.0976, 0.433, 0.0985]], "relaxed_in": "r²SCAN+rVV10", "starting_structure": "a measured one from the Crystallography Open Database"}, "ground_state": {"method": "r²SCAN+rVV10", "program": "our DFT code", "energy_above_hull_meV_per_atom": 54, "magnetic_order": "none"}, "run_times": {"this_property": ["Our DFT code, r²SCAN+rVV10 single point with density of states (28 atoms, 48 k-points, 486-point k-mesh for the density of states): 26 s on 16 vCPUs (AMD EPYC)."]}}